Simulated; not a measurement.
{"formula": "Li14Cu2S9", "space_group": "P-3", "property": "magnetic ground state among collinear orders", "method": {"name": "r²SCAN", "program": "dft", "known_error": "On metals with no moment on V to Ni or in an f shell in our tests, it told rightly whether a magnet has a net moment or is an antiferromagnet in 4 of 7, gave moments to 7 of 18 that have no magnetic order, and made weak magnets' moments several times too large. Its competing phases and elements may have used any of our builds. Put on one zero, their energies agreed within 0.13 meV per atom in nine of ten, but about one magnetic run in fifty ended in another state."}, "notes": ["The moments are spins alone, and a site's is that within a sphere whose radius is about 0.4 of its atom's shortest bond.", "A label such as S2 counts that element's sites, in the structure's order.", "r²SCAN can give a metal moments that are too large, or that the real one lacks, and can choose the wrong order."], "caution": "Some of these results are doubtful; see the notes after them.", "values": {"magnetic_order": "ferromagnetic", "kind_of_order_is_decided_in_this_method": false, "net_moment_μB_per_formula_unit": 2.0, "magnetisation_T": 0.057, "site_moments_μB": {"Cu": 0.39, "S2": 0.11, "S3": 0.09}, "spin_polarisation_at_fermi_level_percent": -94, "whole_band_gap_of_the_insulating_spin_eV": 3.7, "list_of_orders": [{"order": "parallel spins", "energy_meV_per_magnetic_atom": 0}, {"order": "spins opposed in none of the Cu–Cu pairs at 6.17 Å and all at 6.41 Å", "energy_meV_per_magnetic_atom": 4.0}, {"order": "spins opposed in 1/3 of the Cu–Cu pairs at 6.17 Å and 2/3 at 6.41 Å", "energy_meV_per_magnetic_atom": 9.3}, {"order": "spins opposed in 1/3 of the Cu–Cu pairs at 6.17 Å and 1/3 at 6.41 Å", "energy_meV_per_magnetic_atom": 10.0}, {"order": "spins opposed in all of the Cu–Cu pairs at 6.17 Å and none at 6.41 Å", "energy_meV_per_magnetic_atom": 14.5}]}, "structure": {"cell": {"a": 6.993, "c": 9.645}, "sites": [["Li", "2c", 0, 0, 0.2527], ["Li", "6g", 0.0151, 0.3439, 0.0883], ["Li", "6g", 0.0375, 0.6727, 0.4057], ["Cu", "2d", "1/3", "2/3", 0.7418], ["S", "1a", 0, 0, 0], ["S", "2d", "1/3", "2/3", 0.9806], ["S", "6g", 0.032, 0.6905, 0.6623]], "relaxed_in": "r²SCAN", "starting_structure": "a calculated one from the Alexandria database"}, "ground_state": {"method": "r²SCAN", "program": "dft", "energy_above_hull_meV_per_atom": 59}, "notes_on_the_results": {"notes": ["By their coarse meshes of k-points, the list's energies can be several meV off.", "The polarisation is averaged over about 0.1 eV, and is negative since it favours the minority spin.", "The magnetic order is undecided, since the lowest states are too close to rank with confidence. One of them has opposed spins and no net moment, and the values are for another.", "This is the lowest state found from nine collinear starts. The list's distances and energies, per Cu, are from rougher runs with fewer k-points, on the structure relaxed from parallel spins. With the full k-points, and relaxed only where that promised a gain, the best other state lies 3.5 meV per Cu higher. The list leaves out further states, from +17.0 up.", "The ground state's Fermi level lies about 0.4 eV below a gap of about 3.2 eV, with 2 holes between them for every 25 atoms. It is a half-metal, with its gap in the majority spin. The polarisation's average reaches an edge of that gap, so the polarisation isn't a half-metal's 100% in the other spin, and the crystal may only be near one."]}}